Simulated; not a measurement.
{"formula": "Cs2TaCl6", "space_group": "Fm-3m", "property": "refractive index and optical absorption", "method": {"name": "r²SCAN+rVV10 by independent particles, moved to HSE06's gap, without excitons, local fields, phonons or spin–orbit coupling", "program": "dft", "known_error": "We have no test on magnets, and in our tests on 54 other crystals with direct gaps over 1.2 eV, it missed the refractive index measured below the gap by 3% on average."}, "notes": ["Spin–orbit coupling, which is left out, may change the gap and this spectrum.", "The onsets share the error of HSE06's gap. In our one test on a magnet of a 4d or 5d metal HSE06's gap was about 2 eV wider than the measured one, and in 44 magnetic insulators of 3d metals it missed by 0.7 eV on average.", "Coordinates of k are in the reciprocal axes of the conventional cell.", "The remaining notes are on the crystal's structure and ground state.", "Without a U, the gap in r²SCAN+rVV10 of a compound with moments on an open d shell can be several times too narrow.", "The magnetic orders were compared without spin–orbit coupling, which is strong on Ta, and can change which is lowest.", "r²SCAN+rVV10 can choose the wrong magnetic order, or give one to a crystal that really has none."], "caution": "Some of these results are doubtful; see the notes after them.", "values": {"refractive_index_at_long_wavelengths": 1.93, "electronic_permittivity": 3.71, "refractive_index_at_589_nm": 1.67, "abbe_number": null, "onset_of_direct_absorption_at_1_per_μm_eV": 1.51, "onset_above_band_gap_eV": 0.14, "onset_of_direct_absorption_at_10_per_μm_eV": 1.51, "direct_absorption_at_589_nm_per_μm": 0, "efficiency_of_an_ideal_solar_cell_0.5_μm_thick_by_direct_absorption_percent": 8.4}, "structure": {"cell": {"a": 10.217}, "sites": [["Cs", "8c", 0.25, 0.25, 0.25], ["Ta", "4a", 0, 0, 0], ["Cl", "24e", 0.2365, 0, 0]], "relaxed_in": "r²SCAN+rVV10", "starting_structure": "a measured one from the Crystallography Open Database"}, "ground_state": {"method": "r²SCAN+rVV10", "program": "dft", "energy_above_hull_meV_per_atom": 0, "magnetic_order": "ferromagnetic"}, "notes_on_the_results": {"notes": ["Every transition is moved up by 1.00 eV, which makes the least direct gap 1.51 eV, as in HSE06. The band gap in HSE06 is 1.36 eV, and without phonons nothing is absorbed between the two.", "The transition across r²SCAN+rVV10's least direct gap, at a point near k = (0.61, 0.28, 0.28), is weak: its Kane energy 2|p|²/m is 0.05 eV, as a mean over polarisations. No transition at that point up to 3.0 eV higher has a mean Kane energy of 1 eV. But absorption is strong just above that gap, so the transition across the least direct gap doesn't describe the edge.", "Up to 9 eV, the mean ε₂, smoothed, has peaks of 4.1 at 1.6 eV, 3.5 at 5.5 eV and 3.0 at 8.3 eV.", "The mean index rises by 0.2803 from 656 to 486 nm, for an Abbe number of 2.4, which doesn't count, since the crystal absorbs at or near those wavelengths.", "Sunlight (AM1.5G) offers 34.2 mA/cm² above the band gap of 1.36 eV, of which a film 500 nm thick on a mirror, with no reflection at its front, absorbs 8.9. With only the radiative loss of a perfect absorber with that gap, a film's efficiency would be 8.4%. That is as uncertain as the absorption near the edge.", "The shift exceeds the gap that it corrects, so the strength of the absorption near the edge is uncertain. Where that absorption is strong, the index is uncertain too, even at long wavelengths. In a magnet one shift for all transitions is crude, and those within an ion's own shell, which colour many such crystals, are missing. Its magnetic order, with its orbitals, has less symmetry than the given structure, and so adds to any difference between polarisations. Domains, or warmth, would average that part out.", "The order of its spins splits polarisations that the given structure makes alike, so the spread of the onsets is unsure, and the birefringence may owe something to that order.", "The remaining notes are on the crystal's structure and ground state.", "A distortion to a lower symmetry strains the crystal by up to 0.8% and shifts atoms by up to 0.03 Å, which is averaged out in the structure that is given."]}, "run_times": {"this_property": ["HSE06 single point with band energies (9 atoms, 3×3×3 k-mesh, bands at 2 k-points, spin-polarised): 54 s on 16 vCPUs (Intel Xeon).", "r²SCAN+rVV10 single point with independent-particle optics (9 atoms, 175 k-points, 53 empty bands, spin-polarised): 6.6 min on 4 vCPUs (AMD EPYC).", "r²SCAN+rVV10 single point with independent-particle optics (9 atoms, 175 k-points, 1 k-point for the optics, 20 empty bands, spin-polarised): 20 s on 16 vCPUs (Intel Xeon).", "Together these used 46 vCPU-minutes."]}}